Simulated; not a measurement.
{"formula": "K3TlPa2Te6", "space_group": "C2/m", "property": "electric field gradients and quadrupole couplings", "method": {"name": "r²SCAN+rVV10", "program": "dft", "known_error": "In our tests on 74 crystals, none a known magnet or with a U, 83 quadrupole couplings lay typically 10% from the measured ones, but small ones can be far off, and in four salts with nearly degenerate d orbitals Fe's Mössbauer splittings were mostly 1.6 to 3 times too large."}, "notes": ["The gradients are for atoms at rest. Vzz is the tensor's principal value of largest size. A coupling is the size of eQVzz/h, for the isotope's tabulated quadrupole moment Q (Stone, IAEA, INDC(NDS)-0833, 2021). A site's number counts its element's sites in the structure's order.", "Spin–orbit coupling is left out, which can move the gradients at and beside Tl, Pa and Te. In our tests it moved some heavy elements' by next to nothing, and Bi's in Bi₂Se₃ by over half.", "We haven't compared a gradient at Tl with measurement, so the known error doesn't cover it.", "The gradients are those of the magnetic state, whose order, uneven filling of the orbitals or slight distortion can give a site a gradient or an asymmetry that the structure's symmetry forbids. Where it makes a site's atoms differ, the largest is given. An NQR line leaves out the hyperfine field of that order, which would split it.", "The remaining notes are on the crystal's structure and ground state.", "Few compounds of Pa have been made, so a missing competing phase is likelier than usual.", "A partly filled 5f shell has several states in r²SCAN, and a calculation can end in one that is up to 0.1 eV per atom above the lowest, with another gap and another ranking of the magnetic orders.", "With moments on an open 5f shell, the gap in r²SCAN+rVV10 was typically one to two thirds of HSE06's in our tests, both without spin–orbit coupling, which may narrow them.", "With spin–orbit coupling a gap in r²SCAN+rVV10 is usually too narrow, so it needn't be nearer the real one than the gap without.", "r²SCAN+rVV10 can choose the wrong magnetic order, or give one to a crystal that really has none."], "caution": "Some of these results are doubtful; see the notes after them.", "structure": {"cell": {"a": 20.693, "b": 4.591, "c": 9.804, "beta": 104.02}, "sites": [["K", "2a", 0, 0, 0], ["K", "4i", 0.3462, 0, 0.6619], ["Tl", "2c", 0, 0, 0.5], ["Pa", "4i", 0.3344, 0, 0.1672], ["Te", "4i", 0.173, 0, 0.6245], ["Te", "4i", 0.1756, 0, 0.0618], ["Te", "4i", 0.4805, 0, 0.2409]], "relaxed_in": "r²SCAN+rVV10", "starting_structure": "a calculated one from the Alexandria database"}, "values": {"sites": {"K1": {"Vzz_1e21_V_per_m2": 1.87, "asymmetry": 0.4, "Vzz_axis": "at 83° to its shortest bond (to Te)", "isotope": "39K", "quadrupole_coupling_size_MHz": 2.73, "highest_NQR_line_MHz": 1.4}, "K2": {"Vzz_1e21_V_per_m2": -1.1, "asymmetry": 0.85, "Vzz_axis": "towards a neighbouring Te", "isotope": "39K", "quadrupole_coupling_size_MHz": 1.61, "highest_NQR_line_MHz": 0.894}, "Tl": {"Vzz_1e21_V_per_m2": 9.53, "asymmetry": 0.27}, "Pa": {"Vzz_1e21_V_per_m2": null}, "Te1": {"Vzz_1e21_V_per_m2": -2.64, "asymmetry": 0.82}, "Te2": {"Vzz_1e21_V_per_m2": -2.3, "asymmetry": 0.25}, "Te3": {"Vzz_1e21_V_per_m2": -7.53, "asymmetry": 0.74}}}, "ground_state": {"method": "r²SCAN+rVV10", "program": "dft", "energy_above_hull_meV_per_atom": 30, "magnetic_order": "antiferromagnetic"}, "notes_on_the_results": {"notes": ["In 10²¹ V/m², Vzz comes out as −11.4 (asymmetry 0.53) at Pa. That isn't given as a value, since the f shell may be partly filled, and this calculation can't be relied on for which of its orbitals are filled.", "Where the asymmetry is near 1, Vzz's sign and axis say little.", "The remaining notes are on the crystal's structure and ground state.", "The ground state's moments on protactinium are the spins alone, without the orbital moments that spin–orbit coupling brings. The real moments on protactinium, and their order, may be quite different, or they may vanish.", "The ground state's band edges weren't searched for again with spin–orbit coupling, so its gap with that may be too wide."]}, "run_times": {"this_property": ["r²SCAN+rVV10 single point with electric field gradients (24 atoms, 48 k-points, spin-polarised): 19 min on 32 vCPUs (Intel Xeon)."]}}